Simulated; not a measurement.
{"formula": "AuBi2", "space_group": "Pa-3", "property": "electric field gradients and quadrupole couplings", "method": {"name": "r²SCAN+rVV10", "program": "dft", "known_error": "In our tests on 74 crystals, 83 quadrupole couplings of various elements lay typically 10% from the measured ones, and within 25% four times in five, though small ones can be far off."}, "notes": ["The gradients are for atoms at rest. Vzz is the tensor's principal value of largest size. A coupling is the size of eQVzz/h, for the isotope's tabulated quadrupole moment Q (Stone, IAEA, INDC(NDS)-0833, 2021, and for Bi arXiv:2503.19488). The gradients are calculated with harder PAW data than usual, which can change the gradients at elements other than Bi by about a tenth.", "Spin–orbit coupling is left out, which can move the gradients at and beside Au and Bi. In our tests it moved some heavy elements' by next to nothing, and Bi's in Bi₂Se₃ by over half."], "caution": "Some of these results are doubtful; see the notes after them.", "structure": {"cell": {"a": 6.933}, "sites": [["Au", "4a", 0, 0, 0], ["Bi", "8c", 0.3723, 0.3723, 0.3723]], "relaxed_in": "r²SCAN+rVV10", "starting_structure": "a calculated one, made by putting other elements into a structure from the Materials Project or the Crystallography Open Database and relaxing it with the learned potential PET-OMat"}, "values": {"sites": {"Au": {"Vzz_1e21_V_per_m2": null}, "Bi": {"Vzz_1e21_V_per_m2": -9.11, "asymmetry": 0.0, "Vzz_axis": "along ⟨111⟩ (towards a neighbouring Bi)", "isotope": "209Bi", "quadrupole_coupling_size_MHz": 92.9, "highest_NQR_line_MHz": 15.5}}}, "ground_state": {"method": "r²SCAN+rVV10", "program": "dft", "energy_above_hull_meV_per_atom": 0, "magnetic_order": "none"}, "notes_on_the_results": {"notes": ["In 10²¹ V/m², Vzz comes out as +0.65 (asymmetry 0.00) at Au. That isn't given as a value, since it changes much with the k-points.", "At Bi, a coarser mesh of k-points changes the gradient by 8%.", "Among the atoms of Bi, Vzz lies along 4 different directions.", "By Löwdin's projections, Bi's p orbital along the axis of Vzz holds 1.03 electrons, and the two across it 1.10 each on average. These counts move charge from anions to cations, so they compare only between sites with like neighbours, and to about 0.03 electron. In our tests an imbalance of under 0.2 electron followed the gradient poorly.", "The remaining notes are on the crystal's structure and ground state.", "Spin–orbit coupling takes the ground state's density of states at the Fermi level from 0.47 to 0.60 per eV per atom."]}, "run_times": {"this_property": ["r²SCAN+rVV10 single point with electric field gradients (12 atoms, 9×9×9 k-mesh, 800 eV cutoff): 29 s on 16 vCPUs (AMD EPYC).", "r²SCAN+rVV10 single point with electric field gradients (12 atoms, 250 k-points, 800 eV cutoff): 54 s on 4 vCPUs (Intel Xeon).", "r²SCAN+rVV10 single point (12 atoms, 250 k-points): 56 s on 4 vCPUs (Intel Xeon).", "Together these used 15 vCPU-minutes."]}}